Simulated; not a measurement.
{"series": "Er on Y's site in different crystals", "what_changes": "the host, in order of its band gap", "about": "These values are gathered from the members' own records, and the series may have further members that aren't given here. A pair of members is compared in the methods that have both. The methods disagree on it if two put it in opposite orders, each by more than any stated margin, and it's otherwise too close to tell if one is within that margin. Signs are counted likewise. A percentage is null where the mean size is within the margin. Agreement between methods doesn't show that they're right.", "quantities": [{"quantity": "formation energy from the elements at 0 K, with the Fermi level in mid-gap, in eV", "methods_and_checks": ["The guest comes from its element at 0 K, and any atom that it replaces returns to its own, so no compound limits their chemical potentials. The Fermi level is in the middle of HSE06's gap, and each method has its own lowest charge there. The elements have r²SCAN's structures and magnetic orders in each method, but for weak moments and moves worth under 0.05 eV, and any change that r²SCAN found in a larger supercell is added in each. Unless it's noted otherwise, the r²SCAN and rev-vdW-DF2 values are VASP's, shifted by our DFT code's difference from it on single points in r²SCAN. The HSE06 value comes from the same code and supercells as its levels, with no dispersion forces. The rev-vdW-DF2 value comes from single points in VASP on r²SCAN's structures and spins, at each charge within 0.5 eV of the lowest in r²SCAN. HSE06's and rev-vdW-DF2's formation energies haven't been checked against measurements."], "members": [{"member": "YAl3N4 (Cm)", "note": "HSE06's value rests on elemental Y, and a hybrid is poorly suited to a metal with partly filled d bands. The shift of VASP's values is 0.25 eV upwards. The 4f electrons of Er are held in the core, in the metal too, which may move all these values alike by some tenths of an eV. Its 4f electrons are held in the core.", "r²SCAN": -0.2, "HSE06": -0.04, "rev-vdW-DF2": -0.04}, {"member": "Y2O3 (Ia-3)", "note": "HSE06's value rests on elemental Y, and a hybrid is poorly suited to a metal with partly filled d bands. The shift of VASP's values is 0.29 eV upwards. The 4f electrons of Er are held in the core, in the metal too, which may move all these values alike by some tenths of an eV. Its 4f electrons are held in the core.", "r²SCAN": 0.11, "HSE06": 0.19, "rev-vdW-DF2": 0.19}, {"member": "Y3Al5O12 (Ia-3d)", "note": "The shift of VASP's values is 0.26 eV upwards. The 4f electrons of Er are held in the core, in the metal too, which may move all these values alike by some tenths of an eV. Its 4f electrons are held in the core.", "r²SCAN": 0.1, "rev-vdW-DF2": 0.16}, {"member": "YOF (R-3m)", "note": "HSE06's value rests on elemental Y, and a hybrid is poorly suited to a metal with partly filled d bands. The shift of VASP's values is 0.28 eV upwards. The 4f electrons of Er are held in the core, in the metal too, which may move all these values alike by some tenths of an eV. Its 4f electrons are held in the core.", "r²SCAN": 0.15, "HSE06": 0.22, "rev-vdW-DF2": 0.22}], "agreement": {"margin": 0.1, "all methods": {"on_each_member's_sign": {"agree": 2, "disagree": 0, "too_close_to_tell": 2}, "on_each_pair's_order": {"agree": 3, "disagree": 0, "too_close_to_tell": 3}}, "rev-vdW-DF2 against r²SCAN": {"on_each_member's_sign": {"agree": 2, "disagree": 0, "too_close_to_tell": 2}, "on_each_pair's_order": {"agree": 3, "disagree": 0, "too_close_to_tell": 3}, "mean_difference": 0.0925, "mean_absolute_difference_as_percent_of_the_mean_size": 66.1, "mean_absolute_difference_in_changes_between_members_as_percent_of_their_mean_size": 29.2}, "HSE06 against r²SCAN": {"on_each_member's_sign": {"agree": 2, "disagree": 0, "too_close_to_tell": 1}, "on_each_pair's_order": {"agree": 2, "disagree": 0, "too_close_to_tell": 1}, "mean_difference": 0.103, "mean_absolute_difference_as_percent_of_the_mean_size": 67.4, "mean_absolute_difference_in_changes_between_members_as_percent_of_their_mean_size": 25.7}}}]}